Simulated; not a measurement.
{"formula": "Rb2CoF6", "space_group": "Fm-3m", "property": "magnetocrystalline anisotropy and orbital moments", "method": {"name": "r²SCAN with spin–orbit coupling, by second variation with a local stand-in for r²SCAN's exchange–correlation kernel in the spins' response", "program": "dft", "known_error": "On insulators with first-row d³ or high-spin d⁵ ions in our tests, it missed the measured anisotropy by up to 0.35 meV per magnetic atom."}, "notes": ["These values belong to the calculated collinear order, which may well not be the real one, and another order would have others.", "The finest k-mesh has 2,744 points, with 91 empty bands and a smearing of 0.1 eV.", "By its cubic symmetry the crystal has no anisotropy of second order.", "The remaining notes are on the crystal's structure and ground state.", "In our tests on five chlorides and bromides, the gap in r²SCAN with a U was up to 1.5 eV too narrow. We have tested no fluoride, whose gap may be several eV too narrow.", "r²SCAN+U can choose the wrong magnetic order, or give one to a crystal that really has none.", "With a U, an order of the d orbitals can distort a crystal far more than it really does."], "caution": "Some of these results are doubtful; see the notes after them.", "structure": {"cell": {"a": 8.422}, "sites": [["Rb", "8c", 0.25, 0.25, 0.25], ["Co", "4a", 0, 0, 0], ["F", "24e", 0.2125, 0, 0]], "relaxed_in": "r²SCAN+U (U = 2.3 eV on Co)", "starting_structure": "a calculated one from the Materials Project"}, "values": {"anisotropy_constant_MJ_per_m3": null}, "ground_state": {"method": "r²SCAN+U", "program": "dft", "energy_above_hull_meV_per_atom": 0, "magnetic_order": "ferromagnetic", "kind_of_order_is_decided_in_this_method": false}, "notes_on_the_results": {"notes": ["The cell in which it was calculated lacks the crystal's cubic symmetry, so the constant below is only that cell's error, and isn't given as a value.", "None of the figures below is given as a value, since r²SCAN loses the gap that the crystal has in its ground state.", "Spin–orbit coupling is added to the collinear state by second variation. In r²SCAN the spin moments within atomic spheres are Co 0.76 μB. This calculation leaves out the U, so its moments and gap differ from the ground state's. The net spin moment gives μ₀M = 0.08 T.", "The easy axis comes out as [1 1 −1]. Spins at right angles to it, along [1 −1 0], cost 7.90 meV per magnetic atom more, so K = 8.48 MJ/m³, to within about 9.02 from the k-points and their smearing. The order has less symmetry than the crystal, and these directions are for one of its domains.", "Orbital moments within atomic spheres, in second variation, with the spins along [1 1 −1] and then along [1 −1 0], and positive where parallel to the atom's spin: Co 0.358 and 0.059; F 0.006 and 0.002 μB.", "The remaining notes are on the crystal's structure and ground state.", "The crystal's relaxation began in space group I4/mmm with 9 atoms in the primitive cell, and ended within 0.03 Å of the higher symmetry of space group Fm-3m.", "The magnetic order is undecided, since the lowest states are too close to rank with confidence."]}, "run_times": {"this_property": ["r²SCAN single point with force-theorem magnetic anisotropy (9 atoms, 4×4×4 k-mesh, spin-polarised): 20 s on 4 vCPUs (AMD EPYC).", "r²SCAN single point with force-theorem magnetic anisotropy, 2 runs (9 atoms, 7×7×7 k-mesh, spin-polarised): 17 s and 57 s (14×14×14 k-mesh for the non-self-consistent bands) on 16 vCPUs (AMD EPYC).", "pymatgen, Ewald sums of magnetic dipoles: 1 s on 4 vCPUs (AMD EPYC).", "Together these used 21 vCPU-minutes."]}}